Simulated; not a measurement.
{"molecule": "MgMe(NH2)", "what": "The cross section and rate for the ionisation of amido(methyl)magnesium by electrons, with its polarisability, in the gas", "formula": "CH5MgN", "ligands": {"Me": "methyl", "NH2": "amido"}, "about": "Each species is calculated as one molecule in vacuum, in its lowest form found. Molecules are chosen to fill series, and some have never been made.", "series": ["The ions of MMe(NH2), in the gas", "The ions of Mg(NH2)X, in the gas", "The ions of MgMeX, in the gas", "The ions of MgMe₂₋ₙ(NH2)ₙ, in the gas"], "method": {"structure": "The lowest form found of the neutral, a singlet, from starts that the learned potential OrbMol-v2 proposed. It was relaxed in ωB97X-D3(BJ), in PySCF.", "cross_section": "The binary-encounter-Bethe (BEB) model of Kim and Rudd (Phys. Rev. A 50, 3954), a formula with no fitted constant, on the binding and kinetic energies of Hartree–Fock orbitals from PySCF 2.15.1. Those are in def2-TZVP. The level with the largest share (100%) of the orbital that ωB97X-D3(BJ)'s ion lacks is moved to ωB97M-V's vertical ionisation energy, as is any that lies above that, and the others keep Hartree–Fock's energies, which are often too deep. The rates depend strongly on those levels, so they're rougher than the peak. It's the total over all the ions that a collision gives, but leaves out excitation followed by autoionisation. Orbitals of like energies are listed together. Atoms beyond Ne have that basis uncontracted, and SBKJC core potentials, after Huo and Kim (Chem. Phys. Lett. 319, 576). Ionisation from those cores is left out.", "on_G₀W₀'s_levels": "The same sum, on ωB97X-D3(BJ)'s orbitals in that basis, with their binding energies from PySCF's G₀W₀ (density-fitted, by analytic continuation), and with no level moved. Each estimates a band of the photoelectron spectrum, without spin–orbit coupling, though beyond about 20 eV a real band often breaks up into satellites. Levels that DFT puts deeper than 40 eV only keep DFT's energies, and are marked so. A level's make-up is Löwdin's, in the free atoms' orbitals.", "dipole_and_polarisability": "ωB97M-V without its VV10 term, in PySCF, with all electrons in x2c-TZVPPall and diffuse functions. The polarisability is the electronic part alone, from the dipole in small static fields."}, "checks_against_measurements": ["On 13 measured peak cross sections of main-group molecules (etchants, CO2 and halides of Si, Ga, Ge and Sn), BEB on Hartree–Fock's levels is off by a mean of 1.54 Å² (20.6%), and it misses the limits that were set beforehand (20% in values, 50% in their differences, and 85% of those with the right sign). Its mean signed error is -9.8%, and its largest is 3.71 Å². Its differences between related molecules are 38% off, and 10 of the 11 that are clearly not zero have the right sign. On those 13, BEB on G₀W₀'s levels is off by 22.7%, and misses the limits too. On 7 more (alcohols, oxides of nitrogen and C2H2), which are too few to judge, the two are off by 12.5% and 20.6%, or 16.1% and 19.5% with a rough value for SiMe4.", "The rates, and the cross sections away from the peak, aren't checked.", "On 240 measured photoelectron bands up to 20 eV, of 50 small closed-shell molecules with no metal (matched in order), G₀W₀ is off by a mean of 0.24 eV (1.6%) and at most 1.0 eV, which passes the limit of 3% that was set beforehand. On 58 measured first bands of closed shells, many with heavy atoms, G₀W₀ is off by a mean of 0.15 eV (1.3%) and at most 0.5 eV, which passes the limit of 3% that was set beforehand. Radicals' aren't checked.", "On 16 measured polarisabilities (of hydrides, halides, three metallocenes and OsO4), ωB97M-V is off by a mean of 0.31 Å³ (3.6%), which passes the limit of 6% that was set beforehand, as do its trends. It had no case like this one, so this counts as unchecked."], "vertical_ionisation_energy_eV": {"ωB97M-V": 8.7, "PBE0-D3(BJ)": 8.5, "r²SCAN-D4": 8.32, "B2GP-PLYP-D3(BJ)": 8.63, "CCSD(T)": 8.71}, "Hartree–Fock_orbitals_[binding_eV,kinetic_eV,electrons]": [[9.5, 36.6, 2, "moved to the ionisation energy"], [9.9, 23.9, 2], [13.3, 35.5, 2], [13.9, 24.7, 4], [15.9, 34.2, 2], [24.0, 32.0, 2], [28.6, 48.6, 2], [304.0, 435.9, 2], [421.3, 601.9, 2]], "BEB_cross_section_Å²": {"10 eV": 0.237, "12 eV": 0.904, "15 eV": 2.03, "20 eV": 4.17, "30 eV": 6.8, "50 eV": 8.71, "70 eV": 8.93, "100 eV": 8.47, "200 eV": 6.49, "500 eV": 3.7, "1000 eV": 2.22}, "its_peak": {"eV": 66, "Å²": 8.94}, "BEB_rate_coefficient_for_Maxwellian_electrons_m³_per_s": {"kT = 2 eV": {"value": 4.3e-16, "with_the_methods'_highest_and_lowest_ionisation_energies": [4.3e-16, 5e-16]}, "kT = 3 eV": {"value": 2.9e-15, "with_the_methods'_highest_and_lowest_ionisation_energies": [2.9e-15, 3.2e-15]}, "kT = 5 eV": {"value": 1.6e-14, "with_the_methods'_highest_and_lowest_ionisation_energies": [1.6e-14, 1.7e-14]}, "kT = 10 eV": {"value": 7.2e-14, "with_the_methods'_highest_and_lowest_ionisation_energies": [7.2e-14, 7.4e-14]}}, "on_G₀W₀'s_levels": {"G₀W₀_levels_[binding_eV,kinetic_eV,electrons,make-up]": [[8.8, 37.3, 2, "98% N 2p"], [9.6, 25.2, 2, "78% C 2p"], [12.5, 35.5, 2, "74% N 2p"], [13.3, 25.2, 4, "58% C 2p, 39% H 1s"], [15.2, 35.0, 2, "65% N 2p, 34% H 1s"], [21.2, 32.8, 2, "53% C 2s, 43% H 1s"], [25.0, 49.4, 2, "63% N 2s, 32% H 1s"], [278.1, 435.6, 2, "100% C 1s", "DFT's"], [390.1, 601.5, 2, "100% N 1s", "DFT's"]], "BEB_cross_section_Å²": {"10 eV": 0.268, "12 eV": 0.945, "15 eV": 2.26, "20 eV": 4.54, "30 eV": 7.37, "50 eV": 9.32, "70 eV": 9.52, "100 eV": 9.0, "200 eV": 6.87, "500 eV": 3.91, "1000 eV": 2.34}, "its_peak": {"eV": 64, "Å²": 9.54}, "BEB_rate_coefficient_for_Maxwellian_electrons_m³_per_s": {"kT = 2 eV": 4.6e-16, "kT = 3 eV": 3.1e-15, "kT = 5 eV": 1.7e-14, "kT = 10 eV": 7.8e-14}, "agreement": "Its first level, at 8.79 eV, is 1% above ωB97M-V's vertical ionisation energy. Its peak is 7% above that on Hartree–Fock's levels, and its rate at kT = 3 eV is 9% above theirs."}, "in_ωB97M-V": {"dipole_moment_D": 0.18, "mean_polarisability_Å³": 7.56}, "atoms_in_ωB97X-D3(BJ)_Å": "Mg 0.000 0.000 0.000; C 0.567 0.056 -1.999; H -0.291 -0.067 -2.669; H 1.279 -0.740 -2.245; H 1.044 1.006 -2.263; N -0.517 -0.052 1.824; H -1.450 -0.198 2.181; H 0.088 0.062 2.624", "run_times": ["ωB97X-D3(BJ) relaxations of a neutral species, with its vibrations, and its single points in four functionals and with spin–orbit coupling, and its ions at that structure, its Hartree–Fock orbitals and its dipole in small fields, in PySCF (8 atoms): 234 s on 4 vCPUs (Intel Xeon).", "ωB97X-D3(BJ) single points of a neutral and its cation, with the neutral's Hartree–Fock orbitals and G0W0 levels, in PySCF (8 atoms): 20 s on 4 vCPUs (Intel Xeon)."]}